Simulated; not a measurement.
{"formula": "Sr2CoPoO6", "space_group": "P2_1/c", "property": "electric field gradients and quadrupole couplings", "method": {"name": "r²SCAN+U (U = 2.3 eV on Co)", "program": "dft", "known_error": "In our tests on 74 crystals, none a known magnet or with a U, 83 quadrupole couplings lay typically 10% from the measured ones, but small ones can be far off, and in four salts with nearly degenerate d orbitals Fe's Mössbauer splittings were mostly 1.6 to 3 times too large."}, "notes": ["The gradients are for atoms at rest. Vzz is the tensor's principal value of largest size. A coupling is the size of eQVzz/h, for the isotope's tabulated quadrupole moment Q (Stone, IAEA, INDC(NDS)-0833, 2021). A site's number counts its element's sites in the structure's order.", "Spin–orbit coupling is left out, which can move the gradients at and beside Po. In our tests it moved some heavy elements' by next to nothing, and Bi's in Bi₂Se₃ by over half.", "We haven't compared a gradient at Po with measurement, so the known error doesn't cover it.", "The remaining notes are on the crystal's structure and ground state.", "Rough estimates, from structures that learned potentials relaxed, put some other structures of this formula higher, and DFT didn't calculate them.", "Nearly all the compounds of Po from which the hull is built are copies of like elements' compounds, so a missing competing phase is likelier than usual.", "In our tests on oxides, the gap in r²SCAN with a U missed measured ones by 0.5 eV on average, and was about as often too wide as too narrow.", "r²SCAN+U can choose the wrong magnetic order, or give one to a crystal that really has none."], "caution": "The crystal's structure or ground state is in some doubt; see the notes after the results.", "structure": {"cell": {"a": 5.744, "b": 5.758, "c": 9.926, "beta": 125.26}, "sites": [["Sr", "4e", 0.243, 0.0307, 0.7495], ["Co", "2a", 0, 0, 0], ["Po", "2d", 0.5, 0, 0.5], ["O", "4e", 0.1812, 0.2133, 0.4637], ["O", "4e", 0.2503, 0.7176, 0.4625], ["O", "4e", 0.3223, 0.016, 0.2517]], "relaxed_in": "r²SCAN+U (U = 2.3 eV on Co)", "starting_structure": "a guess, made by putting other elements into another crystal's structure, with its cell estimated from like compounds, by learned potentials and a fit to DFT's volumes"}, "values": {"sites": {"Sr": {"Vzz_1e21_V_per_m2": -4.8, "asymmetry": 0.63, "isotope": "87Sr", "quadrupole_coupling_size_MHz": 35.4, "highest_NQR_line_MHz": 5.7}, "Co": {"Vzz_1e21_V_per_m2": 8.16, "asymmetry": 0.23, "isotope": "59Co", "quadrupole_coupling_size_MHz": 82.8, "highest_NQR_line_MHz": 17.7}, "Po": {"Vzz_1e21_V_per_m2": -2.03, "asymmetry": 0.71}, "O1": {"Vzz_1e21_V_per_m2": 12.5, "asymmetry": 0.05, "isotope": "17O", "quadrupole_coupling_size_MHz": 7.73, "highest_NQR_line_MHz": 2.32}, "O2": {"Vzz_1e21_V_per_m2": 12.6, "asymmetry": 0.05, "isotope": "17O", "quadrupole_coupling_size_MHz": 7.77, "highest_NQR_line_MHz": 2.33}, "O3": {"Vzz_1e21_V_per_m2": 12.3, "asymmetry": 0.03, "isotope": "17O", "quadrupole_coupling_size_MHz": 7.62, "highest_NQR_line_MHz": 2.29}}}, "ground_state": {"method": "r²SCAN+U", "program": "dft", "energy_above_hull_meV_per_atom": 20, "magnetic_order": "antiferromagnetic"}, "notes_on_the_results": {"notes": ["By Löwdin's projections, Co's d orbitals hold 7.17 electrons, and dxy + dx²−y² − (dxz + dyz)/2 − dz² is +0.31, with z along the axis of Vzz. These counts move charge from anions to cations, so they compare only between sites with like neighbours, and to about 0.03 electron. A positive imbalance makes Vzz more positive, but uneven p orbitals, which aren't counted, often outweigh it.", "The gradients are those of the magnetic state, whose order, uneven filling of the orbitals or slight distortion can give a site a gradient or an asymmetry that the structure's symmetry forbids. Where it makes a site's atoms differ, the largest is given. Vzz runs from −2.03 to +2.01 at Po. An NQR line leaves out the hyperfine field of that order, which would split it.", "The remaining notes are on the crystal's structure and ground state.", "The electrons with a U may settle in several states, and this is the lowest that a search found in this cell.", "The ground state's band edges weren't searched for again with spin–orbit coupling, so its gap with that may be too wide."]}, "run_times": {"this_property": ["r²SCAN+U single point with electric field gradients (40 atoms, 90 k-points, spin-polarised): 2.0 min on 16 vCPUs (Intel Xeon).", "r²SCAN+U single point (40 atoms, 90 k-points, spin-polarised): 2.1 min on 16 vCPUs (Intel Xeon).", "Together these used 66 vCPU-minutes."]}}